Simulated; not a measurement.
{"formula": "K2Cr2HAsO10", "space_group": "P3_2", "property": "band gap", "method": {"name": "HSE06, without phonons or spin–orbit coupling, but for the values that name the coupling", "program": "dft", "known_error": "We have no test on chromates, and in our tests on 35 oxides of other early transition metals with wide gaps, HSE06 lay 1.0 eV above the measured edge of absorption on average."}, "notes": ["Whether the gap is direct is left open, since the calculated cell is nearly 2 copies of a smaller one, whose bands it folds together.", "The chromate ion also absorbs light below this gap, by an excitation within the ion, so the gap is no edge of absorption."], "values": {"band_gap_eV": 4.39, "gap_type": null, "least_direct_gap_eV": null, "band_gap_with_spin_orbit_eV": 4.39}, "structure": {"cell": {"a": 7.715, "c": 14.454}, "sites": [["K", "3a", 0.0018, 0.3888, 0], ["K", "3a", 0.461, 0.0093, 0.8278], ["Cr", "3a", 0.0093, 0.4259, 0.7577], ["Cr", "3a", 0.4295, 0.014, 0.5737], ["H", "3a", 0.0354, 0.0568, 0.4507], ["As", "3a", 0.0214, 0.8841, 0.9783], ["O", "3a", 0.0587, 0.0337, 0.3834], ["O", "3a", 0.0881, 0.5962, 0.3131], ["O", "3a", 0.1105, 0.0029, 0.8809], ["O", "3a", 0.1435, 0.6185, 0.8205], ["O", "3a", 0.177, 0.3595, 0.6987], ["O", "3a", 0.1499, 0.3901, 0.184], ["O", "3a", 0.352, 0.1669, 0.6387], ["O", "3a", 0.3802, 0.1373, 0.1558], ["O", "3a", 0.531, 0.4165, 0.3479], ["O", "3a", 0.554, 0.3994, 0.8356]], "relaxed_in": "r²SCAN", "starting_structure": "a measured one from the Crystallography Open Database"}, "ground_state": {"method": "r²SCAN", "program": "dft", "energy_above_hull_meV_per_atom": 7, "band_gap_eV": 3.12, "magnetic_order": "none"}, "notes_on_the_results": {"notes": ["Spin–orbit coupling doesn't change the gap in r²SCAN on this structure, and so is taken not to change HSE06's."]}, "run_times": {"this_property": ["HSE06 single point with band energies (48 atoms, 9 k-points, bands at 3 k-points): 71 s on 16 vCPUs (AMD EPYC).", "r²SCAN+SOC single point with band energies (48 atoms, 18 k-points, with a search for the band edges over many further k-points): 3.2 min on 16 vCPUs (AMD EPYC).", "Together these used 70 vCPU-minutes.", "Of these, the runs added for a study of the band edges with spin–orbit coupling (methods run: r²SCAN+SOC) used 51 vCPU-minutes.", "A calculation may also rest on runs that weren't added for it."]}}